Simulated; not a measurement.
{"formula": "LuTc4Ge2", "space_group": "Cmmm", "property": "electric field gradients and quadrupole couplings", "method": {"name": "r²SCAN", "program": "dft", "known_error": "In our tests on 74 crystals, 83 quadrupole couplings of various elements lay typically 10% from the measured ones, and within 25% four times in five, though small ones can be far off."}, "notes": ["The gradients are for atoms at rest. Vzz is the tensor's principal value of largest size. A coupling is the size of eQVzz/h, for the isotope's tabulated quadrupole moment Q (Stone, IAEA, INDC(NDS)-0833, 2021). A site's number counts its element's sites in the structure's order.", "Spin–orbit coupling is left out, which can move the gradients at and beside Lu. In our tests it moved some heavy elements' by next to nothing, and Bi's in Bi₂Se₃ by over half."], "caution": "Some of these results are doubtful; see the notes after them.", "structure": {"cell": {"a": 4.1, "b": 14.083, "c": 4.065}, "sites": [["Lu", "2a", 0, 0, 0], ["Tc", "4i", 0, 0.3019, 0], ["Tc", "4j", 0, 0.1935, 0.5], ["Ge", "4j", 0, 0.4135, 0.5]], "relaxed_in": "r²SCAN", "starting_structure": "a guess, made by putting other elements into another crystal's structure, and relaxing or resizing it with learned potentials"}, "values": {"sites": {"Lu": {"Vzz_1e21_V_per_m2": -11.6, "asymmetry": 0.23, "isotope": "175Lu", "quadrupole_coupling_size_MHz": 982, "highest_NQR_line_MHz": 209}, "Tc1": {"Vzz_1e21_V_per_m2": 3.31, "asymmetry": 0.97, "isotope": "99Tc", "quadrupole_coupling_size_MHz": 10.3, "highest_NQR_line_MHz": 1.58}, "Tc2": {"Vzz_1e21_V_per_m2": -3.81, "asymmetry": 0.55, "isotope": "99Tc", "quadrupole_coupling_size_MHz": 11.9, "highest_NQR_line_MHz": 1.93}, "Ge": {"Vzz_1e21_V_per_m2": 3.33, "asymmetry": 0.24, "Vzz_axis": "along b (towards a neighbouring Ge)", "isotope": "73Ge", "quadrupole_coupling_size_MHz": 15.8, "highest_NQR_line_MHz": 2.62}}}, "ground_state": {"method": "r²SCAN", "program": "dft", "energy_above_hull_meV_per_atom": 0, "magnetic_order": "none"}, "notes_on_the_results": {"notes": ["By Löwdin's projections, Ge's p orbital along the axis of Vzz holds 0.93 electrons, and the two across it 1.10 each on average. These counts move charge from anions to cations, so they compare only between sites with like neighbours, and to about 0.03 electron. In our tests an imbalance of under 0.2 electron followed the gradient poorly.", "At Lu, Tc1 and Tc2, a coarser mesh of k-points may change the gradient by up to a quarter, or by 0.04 × 10²¹ V/m² where it is small.", "Where the asymmetry is near 1, Vzz's sign and axis say little."]}, "run_times": {"this_property": ["r²SCAN single point with electric field gradients, 2 runs (7 atoms): 24 s (1,664 k-points) and 43 s (3,200 k-points) on 16 vCPUs (Intel Xeon).", "r²SCAN single point (7 atoms, 768 k-points): 58 s on 4 vCPUs (Intel Xeon).", "Together these used 22 vCPU-minutes."]}}